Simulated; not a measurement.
{"formula": "C8H22I6N2Pb", "space_group": "P2_1/c", "property": "spin–orbit splittings at the band edges", "method": {"name": "r²SCAN with spin–orbit coupling", "program": "dft", "known_error": "In our tests on 11 semiconductors with no atom heavier than tellurium, r²SCAN's split-off energies were typically 5% under the measured ones (in Carrier and Wei, arXiv:cond-mat/0403409), while its gaps are usually too narrow, and its spin splittings have had only one test against measurement (Sakano et al., arXiv:1205.3005)."}, "notes": ["The bands, and so the gap, were made self-consistent with spin–orbit coupling, with no atom moved.", "The crystal has an inversion, which with time reversal keeps every level twofold, so no band's spins are split.", "Coordinates of k are in the reciprocal axes of the conventional cell.", "The remaining notes are on the crystal's structure and ground state.", "Without spin–orbit coupling, the gap in r²SCAN+rVV10 of a halide of Tl or Pb is typically about 10% too narrow.", "With spin–orbit coupling a gap in r²SCAN+rVV10 is usually too narrow, so it needn't be nearer the real one than the gap without."], "caution": "The crystal's structure or ground state is in some doubt; see the notes after the results.", "values": {"r²SCAN_gap_without_the_coupling_eV": 2.5, "r²SCAN_gap_with_the_coupling_eV": 1.77, "valence_top_at": "zone-boundary point k = (0.5, 0, 0)", "conduction_bottom_at": "Γ", "valence_spin_splitting_meV": 0, "valence_spin_splitting_coefficient_α_eV_Å": 0, "conduction_spin_splitting_meV": 0, "conduction_spin_splitting_coefficient_α_eV_Å": 0}, "structure": {"cell": {"a": 15.336, "b": 8.115, "c": 9.062, "beta": 92.04}, "sites": [["N", "4e", 0.1743, 0.0124, 0.4208], ["H", "4e", 0.126, 0.5421, 0.98], ["H", "4e", 0.1564, 0.0114, 0.3102], ["H", "4e", 0.1785, 0.1348, 0.4529], ["H", "4e", 0.2493, 0.6309, 0.1762], ["H", "4e", 0.2505, 0.7007, 0.9132], ["H", "4e", 0.2856, 0.0707, 0.6421], ["H", "4e", 0.3054, 0.514, 0.8723], ["H", "4e", 0.3854, 0.6877, 0.3558], ["H", "4e", 0.3944, 0.7401, 0.0902], ["H", "4e", 0.4035, 0.0266, 0.8303], ["H", "4e", 0.4269, 0.5349, 0.0569], ["Pb", "2a", 0, 0, 0], ["C", "4e", 0.2599, 0.5723, 0.9462], ["C", "4e", 0.2912, 0.5578, 0.1062], ["C", "4e", 0.3864, 0.6123, 0.1259], ["C", "4e", 0.4151, 0.5958, 0.2863], ["I", "4e", 0.039, 0.6777, 0.193], ["I", "4e", 0.2062, 0.0672, 0.0323], ["I", "4e", 0.4459, 0.1302, 0.1754]], "relaxed_in": "r²SCAN+rVV10", "starting_structure": "a measured one from the Crystallography Open Database"}, "ground_state": {"method": "r²SCAN+rVV10", "program": "dft", "energy_above_hull_meV_per_atom": 59, "magnetic_order": "none"}, "notes_on_the_results": {"notes": ["Without the coupling, neither edge is a threefold level that lies clear of the other bands, so no split-off energy is given.", "The remaining notes are on the crystal's structure and ground state.", "The ground state's band edges weren't searched for again with spin–orbit coupling, so its gap with that may be too wide."]}, "run_times": {"this_property": ["r²SCAN single point, 2 runs (78 atoms): 15 s (8 k-points) and 20 s (36 k-points) on 16 vCPUs (AMD EPYC).", "r²SCAN single point with band energies, 2 runs (78 atoms, 8 k-points): 13 s (bands at 7 k-points) and 25 s (bands at 32 k-points) on 16 vCPUs.", "r²SCAN+SOC single point with band energies (78 atoms, 8 k-points, with a search for the band edges over many further k-points): 57 s on 16 vCPUs (AMD EPYC).", "Together these used 35 vCPU-minutes."]}}